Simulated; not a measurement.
{"formula": "Sc2MgGa3", "space_group": "Fmmm", "property": "plasma frequency and Fermi velocity", "method": {"name": "r²SCAN", "program": "The DFT code and BoltzTraP2 26.3.1", "known_error": "In our tests on 28 metals, its plasma frequencies missed the measured ones by 13% in the median and were mostly too high, most of all in the magnets Fe and FeSn, at 1.7 and 2.6 times the measured."}, "notes": ["BoltzTraP2 interpolated the bands from 1066 irreducible k-points. The sums over the Fermi surface are at 300 K, without spin–orbit coupling. The plasma frequency is Drude's, unscreened. All electrons are taken to have one mean free path λ, which isn't calculated. Correlations that make electrons heavier are left out."], "structure": {"cell": {"a": 6.484, "b": 8.9, "c": 15.354}, "sites": [["Sc", "8f", 0.25, 0.25, 0.25], ["Sc", "8g", 0.2459, 0, 0], ["Mg", "8i", 0, 0, 0.3328], ["Ga", "8i", 0, 0, 0.164], ["Ga", "16m", 0, 0.2461, 0.0822]], "relaxed_in": "r²SCAN", "starting_structure": "a calculated one from the Alexandria database"}, "values": {"plasma_frequency_eV": 3.47, "rms_fermi_velocity_1e5_m_per_s": 4.35, "resistivity_times_mean_free_path_1e-16_ohm_m2": 19.4, "lowest_plasma_frequency_eV": 3.06, "highest_plasma_frequency_eV": 3.79, "resistivity_times_mean_free_path_along_best_axis_1e-16_ohm_m2": 16.5, "resistivity_times_mean_free_path_along_worst_axis_1e-16_ohm_m2": 25.7}, "ground_state": {"method": "r²SCAN", "program": "dft", "energy_above_hull_meV_per_atom": 52, "magnetic_order": "none"}, "notes_on_the_results": {"notes": ["The plasma frequency is 3.79 eV along b, 3.54 along c and 3.06 along a, with a root mean square of 3.47. On their own k-mesh, these sums have 0.45 states per eV and atom at the Fermi level.", "The resistivity times λ is 16.5 × 10⁻¹⁶ Ω m² along b, 18.1 along c and 25.7 along a, with a harmonic mean of 19.4."]}, "run_times": {"this_property": ["r²SCAN single point with band energies, 7 runs (12 atoms, 245 k-points): from 9 s (bands at 70 k-points) to 33 s (bands at 1,066 k-points) on 16 vCPUs (AMD EPYC), summing to 2.3 min.", "BoltzTraP2, band interpolation and Boltzmann transport, 4 runs (12 atoms, 6 bands): from 3 s (70 irreducible k-points) to 8 s (1,066 irreducible k-points) on 4 vCPUs (AMD EPYC), summing to 18 s.", "Together these used 38 vCPU-minutes."]}}